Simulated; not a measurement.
{"formula": "W2Ru3Ir3", "space_group": "Pm", "property": "orbital make-up of the electronic states", "method": {"name": "r²SCAN, with Löwdin's projections of the states", "program": "our DFT code", "known_error": "In our tests on 61 crystals, our DFT code and VASP agreed within 0.05 eV on a centre and 1 point on a share nine times in ten, but another choice of orbitals often changes a share by 10 to 60% of itself, and typically moves a centre by 0.1 eV, or by 0.3 for an early metal's d and 0.7 for a metal's p."}, "notes": ["Our DFT code projects the states on free atoms' orbitals, made orthogonal by Löwdin's method, and our own script averages over energy, so counts and shares are approximate.", "A shell's centre is the mean energy of the middle 80% of its filled states, over all its element's atoms, and its marks are the means around their 10% and 90% points. Its count includes its share of the bonds, so a formally empty shell has one too.", "Energies are from the Fermi level, and states are counted down to −12 eV, or −17 for W 5d. A shell may have gaps between its marks, so its centre is a mean and needn't be a level. Weight in a distant band can pull a mark far out, and the centre too.", "Densities of states are of both spins, and are converged to about 5%, except beside narrow peaks and in dips. Those at the Fermi level are averaged over about 0.1 eV, so beside a steep edge they take in its tail.", "The rest of the states lies in shells that aren't named, such as most elements' outer s, or in no orbital, as between the atoms. Most metals' empty p shells aren't projected on, so their neighbours' counts and shares take in part of that weight.", "These states are calculated without spin–orbit coupling, which would split Ir 5d and W 5d."], "structure": {"cell": {"a": 5.466, "b": 4.367, "c": 5.484, "beta": 119.74}, "sites": [["W", "1a", 0, 0, 0], ["W", "1b", 0.3325, 0.5, 0.6722], ["Ru", "1a", 0.5013, 0, 0.0058], ["Ru", "1a", 1, 0, 0.5057], ["Ru", "1b", 0.8356, 0.5, 0.6695], ["Ir", "1a", 0.5024, 0, 0.5039], ["Ir", "1b", 0.3366, 0.5, 0.1701], ["Ir", "1b", 0.8333, 0.5, 0.1703]], "relaxed_in": "r²SCAN", "starting_structure": "a calculated one from the Open Quantum Materials Database"}, "values": {"filled_shells": {"W 5d": {"electrons_per_atom": 4.8, "centre_eV": -3.35, "lower_mark_eV": -6.3, "upper_mark_eV": -0.9}, "Ru 4d": {"electrons_per_atom": 7.2, "centre_eV": -3.04, "lower_mark_eV": -5.9, "upper_mark_eV": -0.8}, "Ir 5d": {"electrons_per_atom": 7.8, "centre_eV": -3.79, "lower_mark_eV": -6.2, "upper_mark_eV": -1.2}}, "states_at_the_fermi_level_per_eV_per_atom": 0.41, "mean_states_per_eV_per_atom_in_ranges_from_the_fermi_level": {"−1.5 to 0 eV": 0.91, "−0.3 to 0 eV": 0.55, "0 to 0.3 eV": 0.38, "0 to 1.5 eV": 0.59}, "shares_at_the_fermi_level_percent": {"Ru 4d": 46, "Ir 5d": 29, "W 5d": 11, "the rest": 14}, "states_at_the_fermi_level_per_eV_per_atom_of_its_element": {"W 5d": 0.19, "Ru 4d": 0.51, "Ir 5d": 0.32}}, "ground_state": {"method": "r²SCAN", "program": "our DFT code", "energy_above_hull_meV_per_atom": 0, "magnetic_order": "none"}, "notes_on_the_results": {"notes": ["Within 1.5 eV of the Fermi level the density of states, per eV and atom and averaged over about 0.1 eV, is highest (1.42) at the upper end of that range. Within 1.5 eV of the Fermi level it is lowest (0.38) at +0.10 eV."]}, "run_times": {"this_property": ["Our DFT code, r²SCAN single point with density of states (8 atoms, 8×8×8 k-mesh, 2,940-point k-mesh for the density of states): 81 s on 16 vCPUs (AMD EPYC)."]}}